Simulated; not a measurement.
{"material": "amorphous SiO₂/largely crystalline HfO₂ with an oxide layer of 75% Po and 25% Lu", "family": "dipole layers between amorphous silica and largely crystalline hafnia", "design": {"dopant": "Lu", "codopant": "Po", "share": 75}, "added_cations_1e14_per_cm2": {"Lu": 1.81, "Po": 5.44}, "method": "Learned potentials made this structure. NEP89 quenched the two films, and PET-MAD relaxed them, and then, with every mass set to 25 u, melted the middle of the stack at 5000 K, held it at 3200 K for 4.5 ps, cooled it to 1400 K in 9 ps and then to 100 K, and relaxed it. r²SCAN at 500 eV (PAW, Γ point, dipole correction) then relaxed it for up to 12 steps, towards 0.12 eV/Å. Atoms tagged 0 stayed where the potentials put them, and those tagged 2 moved as one body. The undoped stacks' and crystalline oxides' values were calculated beforehand in the DFT code, with the same PAW files. A threshold shift is the vacuum step of a blank, which is the same stack with a layer of HfO₂, less this stack's.", "check_against_measurements": "This method missed its check: for six elements, differences between mean shifts were 0.32 V off, where 0.25 was allowed and predicting no change gives 0.44. That supports a large change's direction, and not its size. The other quantities are unchecked. No measured shift was compared for Lu. No measured shift was compared for Po.", "limits": "There is no silicon channel, gate metal or fixed charge, and the layer was put at the interface by hand. The potentials have no explicit long-range electrostatics. PET-MAD's energies favour large dipoles more than r²SCAN's do, so it probably exaggerates differences between layers. The slab's free faces can set its gap. The melt's height is fixed by an assumed volume for each oxide, which the added thickness mostly repeats.", "note": "This is one small glass. Its step scatters from glass to glass by 0.6 to 1.2 V, depending on the layer, so only the mean of many is a prediction. A state's shares are as the DFT code divides it among the atoms, and another division would give other shares.", "zero_of_the_shifts": "The blank only adds HfO₂ to HfO₂, which should shift nothing, yet its vacuum step lies 0.26 ± 0.05 V from that of the stack with no layer, for an unknown cause. So the zero of these shifts is unsure by about that much, and those from the blank were mostly more negative than the measured ones.", "threshold_shift_of_all_cells_V": {"mean": -0.796, "standard_error": 0.071, "cells": 125, "mean_from_the_stack_with_no_layer": -0.527}, "r2SCAN": {"vacuum_step_hafnia_less_silica_eV": -2.081, "slab_gap_eV": 1.074, "highest_filled_state_shares": {"O": 0.94, "Si": 0.06, "Hf": 0.0, "Po": 0.0, "Lu": 0.0}, "lowest_empty_state_shares": {"O": 0.45, "Si": 0.02, "Hf": 0.04, "Po": 0.49, "Lu": 0.0}, "threshold_shift_V": 0.979, "largest_force_left_eV_per_angstrom": 0.071, "dopants": {"Lu": {"effective_coordination_number": 5.16, "oxygen_bond_angstrom": 2.211, "share_of_its_oxygens_on_Si": 0.45, "share_of_its_oxygens_on_Hf": 0.55}, "Po": {"effective_coordination_number": 3.77, "oxygen_bond_angstrom": 2.098, "share_of_its_oxygens_on_Si": 0.32, "share_of_its_oxygens_on_Hf": 0.64}}, "Si_O_Si_bridges": 41, "oxygens_on_one_Si": 14, "O_O_bonds": 0}, "structure_from_the_learned_potentials": {"cell_angstrom": [10.5, 10.5, 29.0], "elements": "O Si O Si O O Si Si O Si O Si O O O O Si O O O O Si Si O O O Si O O O O O Si O O O O Si O O O O Si O O Si Si Si O O O Si O O Si O O O O O O Si Si O O O O O Si Si Si Si O O O O O Hf O Hf O Hf O O O O Hf O O O Hf O O O Hf Hf O O O O O Hf O O O Hf O O O O O Hf Hf Hf Hf Hf Hf O O Hf O O O O Hf Hf O Hf O O Hf O Hf O O O O Hf Hf Hf O O O O O Po O O O O O Po O Lu O O O O O Po Po Po Po O O Lu O", "tags": "11000111100000111010100001100110101010001001010000001100100111111111110012121112111122121221121111122122122212211212212221221212222211112212121111111111111111111111111", "positions_angstrom": [[1.586, 9.756, 10.645], [7.068, 3.574, 10.707], [5.775, 4.204, 5.358], [0.482, 7.724, 6.001], [7.397, 4.171, 7.368], [2.968, 3.908, 9.842], [5.578, 9.327, 10.733], [1.196, 10.489, 12.036], [8.948, 3.47, 16.314], [7.151, 4.893, 5.921], [1.87, 5.605, 8.237], [2.647, 4.184, 8.247], [4.549, 8.046, 6.259], [10.038, 4.964, 7.233], [6.825, 2.648, 9.422], [6.902, 5.149, 10.293], [6.476, 6.593, 9.616], [0.224, 9.252, 5.457], [7.776, 7.539, 9.304], [6.677, 8.81, 7.372], [4.106, 9.502, 10.205], [1.114, 0.074, 5.91], [10.056, 5.0, 5.602], [2.691, 8.866, 8.162], [0.391, 0.531, 7.278], [9.559, 5.214, 12.191], [3.074, 4.565, 11.309], [0.072, 7.45, 7.577], [1.223, 1.496, 5.128], [10.293, 5.828, 9.773], [10.346, 0.968, 11.923], [8.544, 4.627, 5.097], [2.754, 9.991, 9.404], [0.797, 4.043, 5.121], [3.135, 3.55, 12.607], [3.434, 2.932, 5.412], [6.754, 9.978, 9.794], [5.918, 7.465, 6.89], [4.088, 4.281, 7.512], [10.306, 6.548, 5.119], [6.918, 7.804, 17.874], [8.363, 1.619, 7.463], [0.286, 5.98, 8.257], [0.418, 3.402, 10.751], [2.669, 10.062, 5.963], [1.95, 8.983, 14.628], [9.507, 0.617, 8.085], [7.537, 9.067, 8.718], [5.611, 6.534, 8.182], [2.092, 7.518, 5.949], [8.942, 9.605, 8.19], [4.738, 3.371, 6.315], [8.509, 2.87, 11.28], [9.791, 1.306, 9.5], [7.131, 2.637, 7.852], [1.788, 3.089, 7.375], [5.766, 7.643, 10.731], [5.706, 2.26, 7.086], [6.842, 6.506, 5.953], [4.316, 5.559, 11.471], [2.797, 0.978, 8.942], [9.94, 2.13, 10.842], [5.349, 9.731, 19.104], [6.123, 3.021, 11.929], [1.685, 5.425, 11.704], [3.519, 8.986, 14.155], [5.738, 9.887, 12.224], [5.864, 1.282, 14.362], [2.341, 2.372, 13.419], [0.179, 5.009, 11.118], [1.808, 2.898, 5.737], [3.081, 8.616, 6.597], [4.056, 5.899, 14.372], [1.907, 9.11, 23.899], [1.82, 4.99, 16.5], [5.407, 9.108, 23.895], [8.854, 8.003, 19.615], [0.144, 6.93, 19.77], [8.882, 5.546, 20.218], [3.658, 2.71, 23.461], [3.559, 2.89, 18.134], [3.596, 1.659, 19.757], [8.945, 0.345, 20.224], [7.226, 2.745, 18.108], [3.66, 4.18, 22.07], [7.16, 4.179, 22.079], [5.38, 4.09, 18.471], [1.916, 6.667, 23.843], [1.844, 8.108, 20.064], [0.157, 4.183, 22.082], [7.157, 2.706, 23.466], [5.292, 8.239, 19.761], [7.164, 4.838, 14.474], [8.907, 6.666, 23.85], [3.59, 6.913, 19.647], [0.186, 1.576, 19.781], [1.918, 0.255, 20.135], [10.439, 5.56, 18.198], [1.864, 5.553, 20.065], [1.911, 3.858, 23.891], [7.162, 1.454, 21.879], [7.032, 2.469, 15.969], [3.666, 6.708, 21.885], [0.15, 1.457, 21.884], [8.124, 2.241, 14.122], [5.41, 5.297, 22.367], [0.155, 9.428, 22.085], [7.16, 6.706, 21.888], [9.005, 7.559, 16.216], [3.656, 9.428, 22.078], [8.906, 3.857, 23.899], [8.867, 4.154, 18.467], [2.043, 4.258, 18.382], [3.659, 7.959, 23.472], [1.973, 9.367, 18.415], [0.157, 7.962, 23.478], [8.908, 5.298, 22.375], [3.245, 7.935, 17.968], [5.409, 1.414, 23.831], [7.158, 7.958, 23.475], [3.656, 1.453, 21.879], [1.555, 7.461, 15.025], [7.16, 9.426, 22.081], [5.409, 6.664, 23.844], [0.267, 6.637, 16.405], [0.156, 2.71, 23.469], [5.364, 0.305, 20.35], [5.408, 0.042, 22.362], [0.16, 6.709, 21.893], [8.906, 9.109, 23.903], [1.906, 0.045, 22.368], [5.405, 3.856, 23.892], [7.109, 6.772, 19.674], [3.947, 10.378, 18.45], [8.962, 2.814, 19.93], [0.235, 2.942, 18.06], [1.906, 1.418, 23.836], [8.906, 0.046, 22.369], [7.263, 1.49, 19.757], [1.911, 5.299, 22.369], [8.509, 0.862, 16.51], [8.904, 1.415, 23.842], [7.155, 5.26, 18.309], [5.427, 5.606, 20.194], [5.504, 1.37, 16.78], [4.394, 7.308, 12.786], [0.4, 8.114, 17.972], [5.649, 4.025, 16.387], [6.152, 7.318, 13.73], [5.416, 2.719, 19.944], [2.334, 1.064, 12.495], [10.343, 1.694, 16.367], [0.994, 3.129, 13.941], [1.927, 5.108, 14.424], [3.19, 2.077, 14.803], [0.414, 0.428, 18.034], [3.792, 5.374, 18.33], [1.886, 9.959, 15.952], [1.026, 9.496, 13.334], [4.236, 0.46, 15.515], [8.569, 8.957, 17.701], [6.991, 1.236, 12.675], [5.938, 6.014, 15.458], [1.87, 2.799, 19.991], [6.769, 10.302, 18.524], [9.084, 4.227, 13.936], [10.376, 5.529, 14.842]]}, "structure_after_r2SCAN": {"cell_angstrom": [10.5, 10.5, 29.0], "elements": "O Si O Si O O Si Si O Si O Si O O O O Si O O O O Si Si O O O Si O O O O O Si O O O O Si O O O O Si O O Si Si Si O O O Si O O Si O O O O O O Si Si O O O O O Si Si Si Si O O O O O Hf O Hf O Hf O O O O Hf O O O Hf O O O Hf Hf O O O O O Hf O O O Hf O O O O O Hf Hf Hf Hf Hf Hf O O Hf O O O O Hf Hf O Hf O O Hf O Hf O O O O Hf Hf Hf O O O O O Po O O O O O Po O Lu O O O O O Po Po Po Po O O Lu O", "tags": "11000111100000111010100001100110101010001001010000001100100111111111110012121112111122121221121111122122122212211212212221221212222211112212121111111111111111111111111", "positions_angstrom": [[1.571, 9.675, 10.68], [7.03, 3.572, 10.69], [5.775, 4.204, 5.358], [0.482, 7.724, 6.001], [7.397, 4.171, 7.368], [2.882, 3.911, 9.855], [5.546, 9.229, 10.741], [1.115, 10.417, 12.029], [8.588, 3.492, 16.192], [7.151, 4.893, 5.921], [1.87, 5.605, 8.237], [2.647, 4.184, 8.247], [4.549, 8.046, 6.259], [10.038, 4.964, 7.233], [6.852, 2.617, 9.423], [6.875, 5.131, 10.258], [6.491, 6.582, 9.593], [0.224, 9.252, 5.457], [7.783, 7.533, 9.295], [6.677, 8.81, 7.372], [4.073, 9.395, 10.227], [1.114, 0.074, 5.91], [10.056, 5.0, 5.602], [2.691, 8.866, 8.162], [0.391, 0.531, 7.278], [9.293, 5.192, 12.044], [2.906, 4.562, 11.318], [0.072, 7.45, 7.577], [1.223, 1.496, 5.128], [10.239, 5.847, 9.747], [10.284, 0.922, 11.918], [8.544, 4.627, 5.097], [2.743, 9.987, 9.42], [0.797, 4.043, 5.121], [2.923, 3.528, 12.604], [3.434, 2.932, 5.412], [6.736, 9.921, 9.839], [5.918, 7.465, 6.89], [4.088, 4.281, 7.512], [10.306, 6.548, 5.119], [6.319, 7.781, 17.665], [8.363, 1.619, 7.463], [0.286, 5.98, 8.257], [0.301, 3.402, 10.737], [2.669, 10.062, 5.963], [1.758, 8.855, 14.607], [9.507, 0.617, 8.085], [7.537, 9.067, 8.718], [5.611, 6.534, 8.182], [2.092, 7.518, 5.949], [8.942, 9.605, 8.19], [4.738, 3.371, 6.315], [8.428, 2.795, 11.344], [9.744, 1.285, 9.514], [7.131, 2.637, 7.852], [1.788, 3.089, 7.375], [5.761, 7.563, 10.732], [5.706, 2.26, 7.086], [6.842, 6.506, 5.953], [4.127, 5.569, 11.516], [2.778, 0.982, 9.08], [9.874, 2.095, 10.855], [4.887, 9.668, 18.916], [6.024, 3.069, 11.864], [1.504, 5.415, 11.735], [3.325, 8.812, 14.156], [5.681, 9.751, 12.259], [5.477, 1.456, 14.125], [2.048, 2.392, 13.381], [0.02, 5.005, 11.087], [1.808, 2.898, 5.737], [3.081, 8.616, 6.597], [3.844, 5.911, 14.339], [1.406, 9.07, 23.712], [1.33, 4.892, 16.381], [4.907, 9.068, 23.708], [8.356, 7.96, 19.336], [-0.326, 6.917, 19.59], [8.368, 5.519, 20.035], [3.158, 2.671, 23.275], [3.07, 2.824, 17.979], [3.112, 1.584, 19.581], [8.466, 0.288, 20.032], [6.767, 2.768, 17.945], [3.16, 4.14, 21.884], [6.659, 4.139, 21.893], [4.876, 4.043, 18.327], [1.416, 6.628, 23.657], [1.34, 8.075, 19.849], [-0.344, 4.143, 21.896], [6.656, 2.666, 23.279], [4.803, 8.197, 19.628], [6.844, 4.453, 14.494], [8.406, 6.626, 23.664], [3.087, 6.874, 19.484], [-0.296, 1.492, 19.6], [1.446, 0.198, 19.918], [9.993, 5.498, 18.071], [1.351, 5.52, 19.923], [1.41, 3.819, 23.704], [6.661, 1.414, 21.693], [6.641, 2.57, 15.789], [3.165, 6.669, 21.698], [-0.351, 1.417, 21.698], [7.945, 2.051, 14.058], [4.91, 5.258, 22.181], [-0.346, 9.389, 21.899], [6.66, 6.667, 21.702], [8.438, 7.236, 16.132], [3.155, 9.389, 21.892], [8.405, 3.818, 23.712], [8.389, 4.128, 18.36], [1.546, 4.189, 18.281], [3.158, 7.92, 23.285], [1.519, 9.327, 18.147], [-0.344, 7.922, 23.292], [8.407, 5.259, 22.188], [2.789, 7.859, 17.798], [4.908, 1.375, 23.644], [6.657, 7.919, 23.289], [3.156, 1.414, 21.693], [1.25, 7.371, 15.002], [6.659, 9.386, 21.894], [4.908, 6.625, 23.658], [-0.182, 6.499, 16.254], [-0.345, 2.671, 23.282], [4.87, 0.247, 20.159], [4.908, 0.002, 22.175], [-0.341, 6.67, 21.707], [8.405, 9.07, 23.716], [1.405, 0.006, 22.181], [4.904, 3.817, 23.705], [6.586, 6.74, 19.488], [3.511, 10.32, 18.227], [8.478, 2.758, 19.785], [-0.245, 2.874, 17.94], [1.405, 1.379, 23.649], [8.405, 0.006, 22.182], [6.786, 1.439, 19.565], [1.41, 5.259, 22.182], [8.028, 0.906, 16.464], [8.403, 1.376, 23.656], [6.674, 5.258, 18.106], [4.951, 5.55, 20.009], [5.118, 1.392, 16.6], [4.317, 7.281, 12.759], [-0.076, 8.068, 17.713], [5.122, 4.026, 16.255], [6.09, 7.054, 13.622], [4.944, 2.648, 19.762], [2.22, 0.999, 12.596], [9.842, 1.682, 16.239], [0.647, 3.132, 13.75], [1.695, 5.139, 14.339], [2.753, 2.183, 14.86], [-0.075, 0.367, 17.826], [3.276, 5.306, 18.216], [1.668, 9.858, 15.91], [0.877, 9.416, 13.312], [3.908, 0.562, 15.3], [8.038, 8.812, 17.446], [6.765, 1.236, 12.577], [5.76, 5.888, 15.391], [1.391, 2.738, 19.854], [6.323, 10.234, 18.368], [8.887, 4.086, 13.749], [10.072, 5.526, 14.583]]}, "run_times": ["melt and quench of 2 cells with the learned potential PET-MAD, 64 runs (167 atoms): 2,198 to 5,566 s each on 4 vCPUs (AMD EPYC, Intel Xeon).", "r²SCAN relaxation, 126 runs (167 atoms): 464 to 2,508 s each on 16 vCPUs (AMD EPYC, Intel Xeon).", "HSE06 single point, 4 runs (167 atoms): 649 to 1,400 s each on 16 vCPUs (AMD EPYC, Intel Xeon)."]}